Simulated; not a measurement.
{"property": "XPS core-level shifts at a defect", "host": "4H-SiC", "formula": "SiC", "space_group": "P6_3mc", "defect": "Co on a site of Si", "symbol": "Co_Si(+1)", "charge": 1, "series": ["Core-level shifts of Co in 4H-SiC", "Core-level shifts of the host's atoms around a guest on a site of Si in 4H-SiC"], "method": "Every value is calculated by DFT, and not measured, in the plane-wave PAW program VASP 6.6.1. The cell has 160 sites, on a lattice from r²SCAN in our DFT code, with one mean-value k-point, a cutoff of 410 eV and the PAW files C, Co and Si_GW. The start is the lowest state of this charge in an earlier search of many sites, shapes and spins, in r²SCAN and HSE06. Its relaxation is in the meta-GGA r²SCAN, as a closed shell. That state's bonds, charges and core levels are used to choose at most three atoms, within 5.5 Å of the defect. On that structure, r²SCAN, the screened hybrid HSE06 and the GGA PBEsol give each one's binding energy as the difference of two total energies (ΔSCF), without and with a whole core hole. Its electron leaves the cell, the valence electrons relax, and the atoms and the other core electrons are held. The hole has no spin, and there is no spin–orbit coupling. Such an energy holds a constant of the PAW file, so only its shift is given, from a reference in the same supercell. Our own code aligns each cell with the perfect one by its far atoms' core levels, and takes out the potential of a charged defect's images, as Kumagai and Oba's point charges (Phys. Rev. B 89, 195205) in the crystal's calculated static permittivity. Bader charges are from critic2, with the smooth valence density summed in the whole density's basins, so they can differ from all-electron ones. The warm-ups start from neutral atoms' density, which in a charged cell draws a harmless warning from VASP's mixer (BRMIX).", "definitions": "A positive shift is to a higher binding energy. It's that between two peaks of one sample, with one Fermi level, in the limit of few defects. A defect that moves the Fermi level also moves all the peaks together, which isn't counted. A charged defect's own potential is counted, with no screening by free carriers or by a nearby defect of the other sign. The initial-state part is from the Kohn–Sham core level in the ground state, and the screening part is the rest, which is negative where the electrons screen the hole better than at the reference. The final state is the one that an SCF with a closed shell reached, and there are no satellites, widths or intensities. Few atoms lie beside a dilute defect, so a shift doesn't show that its peak could be seen. A small v is a vacancy.", "lab_check": "This method missed its lab check, whose mark was a mean miss of 25%. On 36 shifts of a host's atom with one or two known bonds changed, r²SCAN's mean miss was 0.63 eV, or 56% of the measured shifts' mean size (59% in HSE06 and 52% in PBEsol). Of the 34 that were measured at 0.3 eV or more, it gave 33 the right sign and 1 almost no shift, but it gave the smaller shift of Si–H in silicon the wrong sign. All are lines of O, C, Si, Ge or As, so no metal's line was checked, and none was measured at a lone defect in a bulk crystal. They are of the same bond at a surface, at an interface or in a film, where its strain, screening and charge differ. Our shift was too large in 13 of the 14 where our defect was charged (mostly O–H), and too small in 15 of the 22 where it was neutral. On 6 shifts between two forms of a guest, mostly in heavily doped or implanted samples, r²SCAN's mean miss was 2.55 eV (89%), with every sign right. Most of that miss is from two shifts in SiO₂ between forms of opposite charge, which it made about 2.5 times too large.", "known_error": "In our tests in r²SCAN, a cell about twice as large moved 35 shifts at 16 charged defects by a mean 0.02 eV (1.5% of their mean size) and at most 0.08, and 12 shifts at 6 neutral ones by a mean 0.04 eV (6%) and at most 0.15, at a deep defect in silicon. A cutoff of 600 eV with harder PAW files for the light elements moved 20 shifts by a mean 0.01 eV (0.7%). Like atoms' core levels in the perfect cells differ by up to 0.04 eV, and mostly by under 0.01, so a shift of under 0.1 eV means little. Searching 47 defects again, with three times the random moves, found a state that was over 0.1 eV lower at 5 of their 154 stable charges (3%), all in oxides.", "notes": ["In our tests on a few gas molecules, the frozen core of this PAW file for Si made Si 2p shifts about 10% larger than all-electron ΔSCF's in PySCF with bonds to F or Cl, and about 20% with bonds to O."], "lines": [{"line": "Co 2p", "atom": "Co1", "which": "the defect's own Co", "neighbours_in_r²SCAN": "4 C at 1.88 to 1.90 Å", "Bader_charge_in_r²SCAN_e": 0.74, "against": "the line of Co_i(-1) in the same crystal", "shift_eV": {"r²SCAN": 4.29, "HSE06": 4.96, "PBEsol": 3.6}, "agreement_between_methods": "The three methods agree on the sign. They span 1.36 eV, or 32% of their mean size.", "parts_in_r²SCAN_eV": {"initial_state": 4.29, "screening": 0.0}, "alignment_and_images_included_in_r²SCAN_eV": 0.54, "reference_sites_in_r²SCAN": [{"neighbours": "4 C at 1.99 to 2.02 Å and 6 Si at 2.21 to 2.24 Å", "Bader_charge_e": -0.42}]}, {"line": "C 1s", "atom": "C2", "which": "the C whose bonds the defect changes most, or one of several such, which is on or near a site of its own, 1.9 Å from the nearest part of the defect", "neighbours_in_r²SCAN": "1 Co at 1.88 Å and 3 Si at 1.91 Å", "Bader_charge_in_r²SCAN_e": -2.11, "against": "the line of C on the same kind of site in the perfect crystal", "shift_eV": {"r²SCAN": 0.77, "HSE06": 0.89, "PBEsol": 0.76}, "shift_from_the_mean_line_of_all_its_sites_eV": {"r²SCAN": 0.8, "HSE06": 0.91, "PBEsol": 0.78}, "agreement_between_methods": "The three methods agree on the sign. They span 0.13 eV, or 16% of their mean size.", "parts_in_r²SCAN_eV": {"initial_state": 1.29, "screening": -0.52}, "alignment_and_images_included_in_r²SCAN_eV": 0.3, "reference_sites_in_r²SCAN": [{"share": 0.5, "neighbours": "4 Si at 1.88 to 1.90 Å", "Bader_charge_e": -2.73, "shift_from_the_mean_eV": -0.03}, {"is_this_atom's": true, "share": 0.5, "neighbours": "4 Si at 1.89 Å", "Bader_charge_e": -2.73, "shift_from_the_mean_eV": 0.03}]}, {"line": "Si 2p", "atom": "Si13", "which": "of the Si at and around the defect, the one with the largest initial-state shift, which is on or near a site of its own, 3.1 Å from the nearest part of the defect", "neighbours_in_r²SCAN": "4 C at 1.87 to 1.91 Å", "Bader_charge_in_r²SCAN_e": 2.71, "against": "the line of Si on the same kind of site in the perfect crystal", "shift_eV": {"r²SCAN": 0.36, "HSE06": 0.4, "PBEsol": 0.35}, "shift_from_the_mean_line_of_all_its_sites_eV": {"r²SCAN": 0.38, "HSE06": 0.42, "PBEsol": 0.37}, "agreement_between_methods": "The three methods agree on the sign. They span 0.05 eV, or 14% of their mean size.", "parts_in_r²SCAN_eV": {"initial_state": 0.43, "screening": -0.07}, "alignment_and_images_included_in_r²SCAN_eV": 0.29, "reference_sites_in_r²SCAN": [{"share": 0.5, "neighbours": "4 C at 1.88 to 1.89 Å", "Bader_charge_e": 2.74, "shift_from_the_mean_eV": -0.02}, {"is_this_atom's": true, "share": 0.5, "neighbours": "4 C at 1.89 to 1.90 Å", "Bader_charge_e": 2.73, "shift_from_the_mean_eV": 0.02}]}], "structure_in_r²SCAN": {"shape": "One Co lies on a 4-fold site of Si, with 4 C at 1.88 to 1.90 Å. The site of Si that holds Co is of kind 2 of 2, which has 4 C at 1.89 to 1.90 Å in the perfect crystal.", "largest_force_eV_per_Å": 0.02, "nearest_and_most_shifted_atoms": {"columns": "atom, x, y and z (Å from the defect's middle), Bader charge (e), and initial-state shift (eV; C 1s, Co 2p and Si 2p) from its own site in the perfect crystal, or for one of the defect's own atoms from its reference", "rows": ["Co1 0.000 0.000 0.000 +0.74 +4.29", "C2 1.534 -0.892 -0.615 -2.11 +1.29", "C3 -0.004 1.776 -0.615 -2.12 +1.27", "C4 -1.538 -0.889 -0.613 -2.12 +1.26", "C5 -0.002 -0.002 1.899 -2.14 +1.22", "Si6 1.521 -0.882 -2.527 +2.73 +0.42", "Si7 -0.005 1.762 -2.527 +2.73 +0.41", "Si8 1.559 2.659 0.033 +2.71 +0.42", "Si9 -1.529 -0.883 -2.527 +2.73 +0.41", "Si10 3.085 0.018 0.033 +2.71 +0.42", "Si11 -1.566 2.659 0.035 +2.71 +0.43", "Si12 -3.087 0.018 0.033 +2.71 +0.41", "Si13 1.520 -2.689 0.034 +2.71 +0.43", "Si14 -1.527 -2.686 0.034 +2.71 +0.41", "Si15 1.554 -0.902 2.521 +2.73 +0.43", "Si16 -0.002 1.796 2.523 +2.73 +0.43", "C17 -1.539 4.438 -0.615 -2.70 +0.45", "C18 3.074 -3.553 -0.616 -2.70 +0.45"]}, "references": {"Co_i(-1)": "One Co lies between the sites, with 4 C at 1.99 to 2.02 Å and 6 Si at 2.21 to 2.24 Å."}, "primitive_cell_Å": ["3.0779 0.0000 0.0000", "-1.5390 2.6655 0.0000", "0.0000 0.0000 10.0772"], "supercell_matrix": [[0, 4, 0], [2, -1, -1], [-5, -2, 0]], "nearest_image_Å": 12.3}, "run_times": ["r²SCAN relaxation in VASP, with core levels and a triplet's single point, 2 runs (160 to 161 atoms): 408 to 652 s each on 16 vCPUs (AMD EPYC).", "r²SCAN relaxation of the perfect cell in VASP, with core levels and Bader charges (160 atoms): 369 s on 16 vCPUs (AMD EPYC).", "r²SCAN single point in VASP, and its Bader charges in critic2, 3 runs (160 to 161 atoms): 215 to 350 s each on 16 vCPUs (AMD EPYC).", "r²SCAN single points without a core hole and with each, in VASP, from a semilocal warm-up, 4 runs (160 to 161 atoms): 283 to 1,316 s each on 16 vCPUs (AMD EPYC).", "HSE06 single point without a core hole, in VASP, from a semilocal warm-up, 3 runs (160 to 161 atoms): 651 to 5,618 s each on 16 vCPUs (AMD EPYC).", "HSE06 single point with a core hole, in VASP, from a semilocal warm-up, 8 runs (160 to 161 atoms): 397 to 5,302 s each on 16 vCPUs (AMD EPYC, Intel Xeon).", "PBEsol single points without a core hole and with each, in VASP, from a semilocal warm-up, 4 runs (160 to 161 atoms): 191 to 642 s each on 16 vCPUs (AMD EPYC).", "PBEsol single point without a core hole, in VASP, from a semilocal warm-up (160 atoms): 72 s on 16 vCPUs (AMD EPYC)."]}